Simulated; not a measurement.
{"formula": "Y2MnRu3", "space_group": "R-3m", "property": "Bader charges", "method": {"name": "r²SCAN, with Bader's analysis of the density", "program": "our DFT code", "known_error": "In our tests on over 100 crystals, our DFT code's and VASP's mean charges of an element differed by 0.01 e in the median, and by about 0.3 e at most, in perchlorates, where our DFT code's match a calculation with all the electrons."}, "notes": ["A Bader charge is not an oxidation state: in a salt it's usually smaller, and in an alloy it also counts how the atoms share the space.", "Our own script averages the atoms' charges, and gives any maximum of the density on a bond between two like atoms of a non-metal or metalloid to those atoms.", "Electrons between the atoms, as in an electride, count as an atom's unless the density has a maximum there.", "The remaining notes are on the crystal's structure and ground state.", "r²SCAN can give a metal moments that are too large, or that the real one lacks, and can choose the wrong order."], "values": {"mean_charges_e": {"Y": 1.56, "Mn": 0.15, "Ru": -1.09}, "mean_basin_volumes_Å3": {"Y": 14.8, "Mn": 14.4, "Ru": 21.0}}, "structure": {"cell": {"a": 5.362, "c": 12.888}, "sites": [["Y", "6c", 0, 0, 0.3765], ["Mn", "3a", 0, 0, 0], ["Ru", "9d", 0.5, 0, 0.5]], "relaxed_in": "r²SCAN", "starting_structure": "a calculated one from the Alexandria database"}, "ground_state": {"method": "r²SCAN", "program": "our DFT code", "energy_above_hull_meV_per_atom": 0, "magnetic_order": "ferromagnetic"}, "run_times": {"this_property": ["Our DFT code, r²SCAN single point with Bader charges (6 atoms, 1,024 k-points, spin-polarised): 54 s on 4 vCPUs (AMD EPYC)."]}}